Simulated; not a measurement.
{"what": "Modifying a surface, as before an etch: added F, on bare TiN(100)", "coverage": "4 F atoms in the cell, which is 5.6 per nm², or 1/2 for each (1×1) cell of the unreconstructed face", "series": "The coverage changes, through 1, 2, 4, 6, 8, 12 and 16 in the cell.", "method": "Plane-wave PAW DFT in our DFT code, with a smooth cutoff centred on 570 eV, a shifted 4×4 mesh, a dipole correction, and Gaussian smearing of 0.2 eV, extrapolated to zero. Slabs and gases were relaxed in r²SCAN+rVV10. RPBE and rev-vdW-DF2 are single points on the r²SCAN+rVV10 structures and lattice, and of those only rev-vdW-DF2 has dispersion. The cell keeps the untreated lattice, so a modified layer can be strained. Energies have no zero-point, thermal or spin–orbit terms, and none is a barrier. Each slab's energy had a search for lower electronic states, spin-polarised ones included. Each gas is the lowest of a few shapes, in each functional's own lowest spin, which needn't be the measured ground state.", "starting_surface": "Ti₃₂N₃₂, over 71.4 Å². The slab was cut from the bulk crystal, with 4 atomic layers. The lowest 2 are held at the bulk's places.", "search": "Basin hopping with short anneals, on the learned potentials PET-MAD-XS and PET-MAD-S (1.6), which have no spin, tried 7,416 structures, with the added atoms on the surface, in its bonds and beneath it. The lowest structures with other added elements were also tried here, first on a learned potential. The surface's own atoms could move, but none was added or lost. A structure didn't count if a molecule had come off, if two like added atoms had bonded, if one lay among the held atoms, or if it stood over 6 Å above the starting top. DFT calculated 6 of them and relaxed 2, with PET-MAD-S choosing the optimiser's steps. DFT ranked them without spin, apart from the few that had a search for lower states, and then tried 1 of the others again with spin. The lowest in this cell needn't be the real surface's form, nor one that it can reach.", "known_errors": "This surface's values haven't been checked against measurements. On elemental metals, r²SCAN+rVV10 overbound 14 measured adatoms by a mean 12% of their bonds (0.41 eV), and RPBE erred by 5%. Against nine measured enthalpies of reactions among main-group gases, the bare electronic energies were off by a mean 2% (0.16 eV) in r²SCAN+rVV10, 8% in RPBE, 5% in rev-vdW-DF2 and 2% in HSE06. Against four of tungsten's fluorides, which also lack spin–orbit coupling, r²SCAN+rVV10 overbound by a mean 7% (0.9 eV). Removal energies haven't been checked against measurements, and aren't etch rates. They can jump by several eV between coverages, with how well the hole heals. Of about 1,600 whose remaining atoms another calculation also reached, a fifth were over 10% lower with the rest in its lowest known form. RPBE's removal energies can be far below the others'. In one test each on Si, TiN and HfO₂, relaxing the slabs in RPBE at its own volume raised them by 1, 5 and 19% (up to 0.65 eV), which closed under a fifth of that difference. A second search, twice as hard and from another seed, ended over 0.05 eV a cell above or below the first in 3 of 78 plain overlayers, and in 33 of 76 rebuilt layers. Those 33 differed by a median 3% of the mean reaction energy (0.04 eV), and four by over 10%. On the same structures and one k-point, VASP differed from our DFT code by a mean 0.7% in both 173 reaction energies (0.01 eV) and 100 removal energies (0.03 eV). We relaxed six structures on this face again in r²SCAN+rVV10, on a slab with two more free layers. That raised their mean reaction energies by 1 to 5% (0.05 to 0.13 eV), and moved their changes of the work function by at most 4%.", "lowest_structure_in_r²SCAN+rVV10": "The added atoms lie on the surface, and break none of its back bonds.", "reaction_energies_eV (negative is downhill)": [{"reaction": "1/2 F₂(g) → F(surface)", "mean_from_the_starting_surface": {"r²SCAN+rVV10": -4.54, "RPBE": -4.0, "rev-vdW-DF2": -4.21}, "methods_on_its_sign": "they agree", "mean_from_2_to_4_in_the_cell": {"r²SCAN+rVV10": -4.46, "RPBE": -3.92, "rev-vdW-DF2": -4.13}}, {"reaction": "F(g) → F(surface)", "mean_from_the_starting_surface": {"r²SCAN+rVV10": -5.4, "RPBE": -4.98, "rev-vdW-DF2": -5.38}, "methods_on_its_sign": "they agree"}, {"reaction": "HF(g) → F(surface) + 1/2 H₂(g)", "mean_from_the_starting_surface": {"r²SCAN+rVV10": -1.72, "RPBE": -1.31, "rev-vdW-DF2": -1.5}, "methods_on_its_sign": "they agree"}], "taking_off_an_atom": {"about": "The energy to take one atom of the surface into the gas, alone or with ligands from within 5 Å. PET-MAD-S ranked up to 12 unlike atoms that have enough within that reach, mostly with only their own and the nearest others, and DFT relaxed what the easiest of those left behind. That had no further search, so each value is an upper bound on its reaction's energy in this cell. A lone atom was taken from a modified site. Bonds and moves are net changes, since a like atom can drop into the hole. Only these products were tried.", "from_this_surface": [{"leaves_as": "TiF(g)", "its_unpaired_electrons_in_r²SCAN+rVV10": 3, "energy_eV": {"r²SCAN+rVV10": 7.62, "RPBE": 6.6, "rev-vdW-DF2": 7.88}, "methods_on_the_sign": "they agree", "bonds_cut": {"Ti–N": 5}, "its_ligands": "It had 1 of its 1 ligand already.", "atoms_tried": 2, "largest_move_of_the_rest_Å": 0.12}, {"leaves_as": "TiF₄(g)", "its_unpaired_electrons_in_r²SCAN+rVV10": 0, "energy_eV": {"r²SCAN+rVV10": 4.6, "RPBE": 2.82, "rev-vdW-DF2": 4.04}, "methods_on_the_sign": "they agree", "bonds_cut": {"Ti–N": 5, "Ti–F": 4}, "its_ligands": "It had none of its 4 ligands, and took 4 from other atoms.", "atoms_tried": 1, "largest_move_of_the_rest_Å": 0.35}], "from_the_starting_surface": [{"leaves_as": "Ti(g)", "its_unpaired_electrons_in_r²SCAN+rVV10": 4, "energy_eV": {"r²SCAN+rVV10": 8.52, "RPBE": 8.07, "rev-vdW-DF2": 9.17}, "methods_on_the_sign": "they agree", "bonds_cut": {"Ti–N": 5}, "atoms_tried": 1, "largest_move_of_the_rest_Å": 0.13}]}, "the_modified_layer": {"about": "All in r²SCAN+rVV10, as means over each group. For the surface's own atoms, two numbers are the values before and after the modification. Bonds are judged by distance. A back bond joins two of the starting surface's atoms, other than H and terminal groups, and counts as broken once it's 25% longer or another atom has gone into it. ICOHP (more negative for a stronger covalent bond, and not a bond energy) and the bond order ICOBI come from our DFT code's own, still provisional projection, and compare only between bonds of the same elements. Bader's charges are left out where their basins are in doubt. Löwdin's depend on the projection, and show only trends.", "added_atoms": [{"atoms": "4 F, bonded to 1 Ti", "height_over_those_Å": 1.77, "Bader_charge_e": -0.63, "Löwdin_charge_e": -0.4, "F–Ti": {"length_Å": 1.771, "ICOHP_eV": -6.33, "ICOBI": 0.91}}], "lowest_and_highest_added_atom_over_the_starting_top_Å": [1.95, 1.95], "mean_distance_to_the_nearest_like_added_atom_Å": {"F": 4.22}, "the_surface's_atoms": [{"atoms": "4 Ti, bonded to 1 F of the added atoms", "rise_Å": 0.34, "Bader_charge_e": [1.84, 2.1], "change_of_Löwdin_charge_e": 0.24, "back_bonds_an_atom": {"before": 5.0, "kept": 5.0}, "kept_back_bonds": {"to": "N", "length_Å": [2.092, 2.165], "ICOHP_eV": [-3.52, -2.94], "ICOBI": [0.578, 0.47]}}], "broken_back_bonds_in_the_cell": 0}, "levels_eV": {"work_function_before_and_after": {"r²SCAN+rVV10": [2.8, 5.77], "RPBE": [2.63, 5.54], "rev-vdW-DF2": [3.19, 5.94]}, "its_change": {"r²SCAN+rVV10": 2.97, "RPBE": 2.9, "rev-vdW-DF2": 2.75}}, "other_structures": {"others_that_r²SCAN+rVV10_relaxed_to_within_0.01_to_0.2_eV_a_cell": 0, "some_with_other_sites_or_bonds (which needn't be the next lowest)": [{"r²SCAN+rVV10_energy_above_this_one_eV_a_cell": 1.09, "added_atoms": "4 F bonded to 2 Ti. Broken bonds of the surface's own: 5. New ones: 1."}]}, "structure": {"about": "Relaxed in r²SCAN+rVV10, in Cartesian Å, and without its 32 deepest atoms.", "cell": [[8.449, 0.0, 0.0], [0.0, 8.449, 0.0], [0.0, 0.0, 26.0]], "added": ["F 6.34 6.34 10.34", "F 6.34 2.11 10.34", "F 2.11 6.34 10.34", "F 2.11 2.11 10.34"], "others": ["Ti 2.11 6.34 8.57", "Ti 2.11 2.11 8.57", "Ti 6.34 6.34 8.57", "Ti 6.34 2.11 8.57", "N 2.11 4.22 8.31", "N 4.22 6.34 8.31", "N 6.34 0.00 8.31", "N 0.00 2.11 8.31", "N 2.11 0.00 8.31", "N 4.22 2.11 8.31", "N 6.34 4.22 8.31", "N 0.00 6.34 8.31", "Ti 8.45 4.22 8.22", "Ti 0.00 8.45 8.22", "Ti 4.22 4.22 8.22", "Ti 4.22 0.00 8.22", "N 2.11 6.34 6.26", "N 2.11 2.11 6.26", "N 6.34 6.34 6.26", "N 6.34 2.11 6.26", "N 0.00 4.22 6.24", "N 0.00 0.00 6.24", "N 4.22 4.22 6.24", "N 4.22 0.00 6.24", "Ti 6.34 4.22 6.22", "Ti 2.11 0.00 6.22", "Ti 0.00 6.34 6.22", "Ti 6.34 0.00 6.22", "Ti 0.00 2.11 6.22", "Ti 2.11 4.22 6.22", "Ti 4.22 6.34 6.22", "Ti 4.22 2.11 6.22"]}, "run_times": ["r²SCAN+rVV10 relaxation of the starting surface in our DFT code, with other functionals' single points (64 atoms): 906 s on 16 vCPUs (AMD EPYC).", "r²SCAN+rVV10 relaxations of a gas in our DFT code, with other functionals' single points, 7 runs (1 to 5 atoms): 29 to 1,892 s each on 8 vCPUs (AMD EPYC).", "relaxations with the treatment undone, on the learned potential PET-MAD-S (1.6): 21 s on 32 vCPUs (AMD EPYC).", "r²SCAN+rVV10 relaxations of the surfaces that products leave behind, in our DFT code, with other functionals' single points, 3 runs (63 to 66 atoms): 399 to 1,066 s each on 32 vCPUs (AMD EPYC, AMD EPYC 9755).", "basin hopping on the learned potentials PET-MAD-XS and PET-MAD-S (1.6), 2 runs (68 atoms): 857 to 973 s each on 16 vCPUs (AMD EPYC).", "r²SCAN+rVV10 relaxations of a coverage's candidates in our DFT code, with other functionals' single points, 2 runs (68 atoms): 611 to 1,099 s each on 32 vCPUs (AMD EPYC, Intel Xeon).", "relaxations with a learned potential, and not DFT (68 atoms): 1 s on one shared H100."]}